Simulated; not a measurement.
{"formula": "LaFe2Ga2C", "space_group": "P4/mmm", "property": "orbital make-up of the electronic states", "method": {"name": "r²SCAN, with Löwdin's projections of the states", "program": "our DFT code", "known_error": "In our tests on 61 crystals, our DFT code and VASP agreed within 0.05 eV on a centre and 1 point on a share nine times in ten, but another choice of orbitals often changes a share by 10 to 60% of itself, and typically moves a centre by 0.1 eV, or by 0.3 for an early metal's d and 0.7 for a metal's p."}, "notes": ["Our DFT code projects the states on free atoms' orbitals, made orthogonal by Löwdin's method, and our own script averages over energy, so counts and shares are approximate.", "A shell's centre is the mean energy of the middle 80% of its filled states, over all its element's atoms, and its marks are the means around their 10% and 90% points. Its count includes its share of the bonds, so a formally empty shell has one too.", "Energies are from the Fermi level, and states are counted down to −12 eV, or −17 for La 5d, Ga 4s, Ga 4p and C 2p. A shell may have gaps between its marks, so its centre is a mean and needn't be a level. Weight in a distant band can pull a mark far out, and the centre too.", "Densities of states are of both spins, and are converged to about 5%, except beside narrow peaks and in dips. Those at the Fermi level are averaged over about 0.1 eV, so beside a steep edge they take in its tail.", "The rest of the states lies in shells that aren't named, such as most elements' outer s, or in no orbital, as between the atoms. Most metals' empty p shells aren't projected on, so their neighbours' counts and shares take in part of that weight.", "The d shell of La is wide enough to take in part of the neighbours' states, so its weight in the filled states and at the Fermi level can be too high.", "The f shell of La is empty in the free atom, so its count is mixed in from other states, and its weight in the filled states and at the Fermi level depends much on the projection.", "The remaining notes are on the crystal's structure and ground state.", "r²SCAN puts the magnetic metals Cr, Fe and Co too low in energy beside many of their compounds, so one that has been made can seem unstable, most of all where that element is among its competing phases.", "r²SCAN can give a metal moments that are too large, or that the real one lacks, and can choose the wrong order."], "structure": {"cell": {"a": 4.028, "c": 5.648}, "sites": [["La", "1a", 0, 0, 0], ["Fe", "2e", 0, 0.5, 0.5], ["Ga", "2h", 0.5, 0.5, 0.2384], ["C", "1b", 0, 0, 0.5]], "relaxed_in": "r²SCAN", "starting_structure": "a calculated one from the Alexandria database"}, "values": {"filled_shells": {"La 5d": {"electrons_per_atom": 2.3, "centre_eV": -2.88, "lower_mark_eV": null, "upper_mark_eV": -0.5}, "La 4f": {"electrons_per_atom": 0.2, "centre_eV": -1.84, "lower_mark_eV": -5.6, "upper_mark_eV": -0.2}, "Fe 3d": {"electrons_per_atom": 6.7, "centre_eV": -2.67, "lower_mark_eV": -4.9, "upper_mark_eV": -0.8}, "Ga 4s": {"electrons_per_atom": 1.2, "centre_eV": -6.85, "lower_mark_eV": -8.4, "upper_mark_eV": -3.3}, "Ga 4p": {"electrons_per_atom": 2.2, "centre_eV": -2.95, "lower_mark_eV": null, "upper_mark_eV": -0.8}, "C 2p": {"electrons_per_atom": 3.3, "centre_eV": -4.02, "lower_mark_eV": -6.3, "upper_mark_eV": -1.5}}, "states_at_the_fermi_level_per_eV_per_atom": 0.42, "mean_states_per_eV_per_atom_in_ranges_from_the_fermi_level": {"−1.5 to 0 eV": 0.7, "−0.3 to 0 eV": 0.46, "0 to 0.3 eV": 0.47, "0 to 1.5 eV": 0.57}, "shares_at_the_fermi_level_percent": {"Fe 3d": 40, "La 5d": 28, "Ga 4p": 17, "C 2p": 5, "La 4f": 3, "Ga 4s": 2, "the rest": 4}, "states_at_the_fermi_level_per_eV_per_atom_of_its_element": {"La 5d": 0.7, "La 4f": 0.078, "Fe 3d": 0.5, "Ga 4s": 0.027, "Ga 4p": 0.21, "C 2p": 0.13}}, "ground_state": {"method": "r²SCAN", "program": "our DFT code", "energy_above_hull_meV_per_atom": 174, "magnetic_order": "antiferromagnetic"}, "notes_on_the_results": {"notes": ["Part of La 5d lies far down, among the s bands, which pull its lower mark down to −8.1 eV, so that isn't given as a value.", "Part of Ga 4p lies far down, among the s bands, which pull its lower mark down to −8.5 eV, so that isn't given as a value.", "Within 1.5 eV of the Fermi level the density of states, per eV and atom and averaged over about 0.1 eV, is highest (1.24) at −1.25 eV. It stays above half of that from −1.73 to −0.83 eV, which reaches beyond those 1.5 eV. Within 1.5 eV of the Fermi level it is lowest (0.42) at the Fermi level."]}, "run_times": {"this_property": ["Our DFT code, r²SCAN single point with density of states (12 atoms, 324 k-points, 1,536-point k-mesh for the density of states, spin-polarised): 25 s on 16 vCPUs (AMD EPYC)."]}}